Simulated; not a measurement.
{"material": "rutile TiO₂ with 2 La for Ti and 1 Mo for Ti in 8 formula units, in the lowest arrangement found, stress-free", "wanted": "its permittivity, soft modes and gap, as a capacitor's dielectric", "series": ["rutile TiO₂ with 2 La for Ti in 8 formula units, made neutral, in the lowest arrangement found, stress-free: what makes it neutral changes", "rutile TiO₂ with 2 M for Ti and 1 Mo for Ti in 8 formula units, in the lowest arrangement found, stress-free: M changes", "rutile TiO₂ with n times 2 La for Ti and 1 Mo for Ti, in the lowest arrangement found, stress-free: the share changes", "rutile TiO₂ with 2 La for Ti and 1 M for Ti in 8 formula units, in the lowest arrangement found, stress-free: M changes"], "method": "Plane-wave PAW DFT in VASP 6.6.1 (a patched build, r10 and r13), at 0 K and without spin, in a neutral periodic cell, Ti₅La₂MoO₁₆. It has a cutoff of 600 eV, mostly the GW potentials, a correction for Pulay stress, and 16 k-points, moved a quarter of a step off Γ. The learned potential PET-MAD relaxed all 12 distinct arrangements of the added and missing atoms. It then searched for distortions from 202 shaken starts, and PBEsol relaxed its lowest 6 minima and went on from the lowest. The arrangements had two searches, of which the second and longer favoured symmetric ones, and replaced the first only if PBEsol put it 3 meV per formula unit lower. As the cell repeats, its added Mo and La atoms form endless rows of sites under 4.7 Å apart. Each functional relaxed the atoms and the lattice itself, and went on downhill wherever a vibration at Γ was unstable, alone or with a strain, whose stiffness was taken from the learned potential. So only distortions with this cell's period were tried. PBEsol had put 3 other forms of the rutile cell, with up to 4.0% less volume, within 20 meV per formula unit of its own, so r²SCAN+rVV10 and the LDA then relaxed them too. Since the functionals then had different forms of the rutile cell, r²SCAN+rVV10, PBEsol and the LDA each relaxed another functional's form too. That gave no minimum of this phase over 0.5 meV per formula unit below the one that each functional already had, which may be such a form itself. Each functional's values are for the lowest minimum of this phase that it reached, to within 0.5 meV per formula unit, and any force constants that it takes from PBEsol are for PBEsol's own relaxation of that form or of its start. Force constants are by central differences: along all 69 directions in PBEsol, and along the soft and polar ones (14 in r²SCAN+rVV10 and 18 in the LDA) in the others, with PBEsol's between the rest. Optical permittivities and Born charges are by perturbation theory, which VASP doesn't have for meta-GGAs. So each permittivity that is labelled r²SCAN+rVV10 has that functional's structure and forces, but PBEsol's optical part and Born charges on that structure. For fields of 1 MV/cm, the atoms are relaxed at fixed strain under the field's forces on their zero-field Born charges, with the symmetry that the field leaves. Gaps are on a finer mesh through Γ. A hybrid's is for the r²SCAN+rVV10 structure, as PBEsol's gap there plus the hybrid's change from it on a coarse mesh. The dielectric-dependent hybrid is PBE0 with its share of exact exchange set to 1 over PBEsol's mean optical permittivity there.", "definitions": "Permittivities are relative and at fixed strain, for one domain with classical ions at 0 K, and have no part from moving walls, hopping defects or carriers. a, b and c are the conventional axes of the ideal rutile structure, as this cell deforms them. Where it shears them, values along a, b and c are along the three perpendicular directions that lie nearest to them. A mean is a third of the trace. A numerical range is for every force constant being 0.1 eV/Å² stiffer or softer, and a permittivity is given as over a value where a direction that carries a dipole is too flat to resolve. The permittivity between two fields is the change in electric displacement over the change in field, each applied to the relaxed cell. An axis's soft mode is the lowest transverse vibration that gives at least a tenth of the ions' permittivity along it, or else the one that gives most. Where several give about a tenth, a slight change in the forces can change which that is. A negative frequency is an imaginary one. A polar distortion is one that allows a polarisation which the ions on their ideal sites wouldn't, and may be only a dopant's off-centring. Shifts are from the nearest ideal sites, less the anions' mean shift. Their polarisation has no part from the electrons, and includes that of the atoms that move around a dopant or vacancy, which isn't ferroelectricity. Space groups hold within 0.012 Å, and coordinations are Hoppe's effective ones. A cell's framework is the bonds of the cations on Ti's sites, up to 1.3 times each one's mean length. The cell counts as its phase while it keeps most of the ideal framework's bonds, gains few others, and keeps roughly its shape, so it may be tilted, distorted, or rebuilt around a dopant.", "known_errors": ["Against measurements, where the first method is judged by marks that were set beforehand. In these checks alone, a cell with any polar distortion counts as having a 1/ε of 0, since none of the measured crystals is ferroelectric.", "1/ε of rutile, anatase, SnO₂ and GeO₂ at room temperature, in r²SCAN+rVV10, PBEsol and the LDA: 7 values are off by a mean 27%, 31% and 21%, or with signs −23%, −31% and −19% (mark 20%). That misses.", "1/ε of rutile, titanates and BaZrO₃ under 50 K, in r²SCAN+rVV10, PBEsol and the LDA: 6 values are off by a mean 32%, 49% and 31%, or with signs −27%, −49% and −2.7% (mark 20%). That misses.", "1/ε between undoped oxides or their axes, in r²SCAN+rVV10, PBEsol and the LDA: 20 changes are off by 23%, 24% and 26% of their mean size (mark 50%); the sign is right in 20, 20 and 20 of 20 (mark 80%). That passes. Scored again afterwards, with each polar cell's own permittivity: 20 changes are off by 24%, 26% and 26% of their mean size; the sign is right in 20, 19 and 20 of 20.", "1/ε with doping or alloying, in rutile, perovskites and MgO, where Al in rutile has only a sign, in r²SCAN+rVV10, PBEsol and the LDA: 7 changes are off by 132%, 122% and 136% of their mean size (mark 50%); the sign is right in 8, 5 and 7 of 10 (mark 80%). That misses. Scored again afterwards, with each polar cell's own permittivity: 7 changes are off by 62%, 72% and 63% of their mean size; the sign is right in 8, 6 and 7 of 10.", "SrTiO₃'s permittivity between ±1 MV/cm at room temperature, from a fit that is probably extrapolated, and which of two directions in rutile a field lowers more, in r²SCAN+rVV10, PBEsol and the LDA: 1 value is off by 39%, 54% and 17%, or with signs 39%, 54% and 17% (mark 30%); the sign is right in 1, 1 and 1 of 1 (mark 100%). That misses.", "Undoped oxides' soft modes at room temperature, in r²SCAN+rVV10, PBEsol and the LDA: 11 values are off by a mean 17%, 27% and 15%, or with signs −14%, −27% and −9% (mark 15%). That misses.", "Undoped oxides' lattice constants at room temperature, in r²SCAN+rVV10, PBEsol and the LDA: 12 values are off by a mean 0.2%, 0.3% and 1.2%, or with signs −0.2%, −0.3% and −1.2% (mark 0.5%). That passes.", "Undoped oxides' optical permittivity, which for the first method is PBEsol's on its structure, in r²SCAN+rVV10, PBEsol and the LDA: 7 values are off by a mean 15%, 16% and 15%, or with signs 15%, 16% and 15% (mark 10%). That misses.", "Undoped oxides' gaps, mostly optical ones, in HSE06, the dielectric-dependent hybrid, r²SCAN+rVV10, PBEsol and the LDA: 18 values are off by a mean 8%, 6%, 29%, 42% and 40%, or with signs −2.6%, 3.0%, −29%, −42% and −40% (mark 10%); 11 changes are off by 38%, 20%, 38%, 48% and 43% of their mean size (mark 50%); the sign is right in 10, 11, 10, 9 and 10 of 11 (mark 80%). That passes.", "Undoped rutile TiO₂ is much too soft here. Its permittivity in r²SCAN+rVV10 is about 270 along a and 440 along c, against a measured 90 and 167 at room temperature, and 115 and 251 at 4 K (Samara and Peercy). So it probably turns polar too readily with strain or dopants. In PBEsol even the stress-free crystal distorts, by its vibration at (½, ½, ¼), which the real one doesn't.", "A ferroelectric cell's permittivity is that of one frozen domain. So a dopant or strain that makes it more polar can lower it here, and yet raise it at room temperature, by bringing the Curie point nearer. No such permittivity has a check against measurements.", "A finer k-mesh moved a soft mode's force constant by up to 0.1 eV/Å² in rutile, anatase and SrTiO₃, which is about 3% of a permittivity of 100, and 30% of one of 1,000. Equivalent axes can differ by as much. Four cases were repeated whole on finer meshes, which moved their gaps by under 1%.", "In the first 63 repeats in Quantum ESPRESSO, with other potentials, PBEsol's 1/ε differed by a median 3%. Soft crystals differed more: KTaO₃'s permittivity was about 330 here and 2,500 there, and BaO's 109 and 75.", "A doped cell is one arrangement, and not an average over them. So the arrangement, and the cell's shape, can decide the sign of a change, and of a trend with the share.", "The learned potential slightly favours polar forms. Of the first 135 cells that were searched again from another seed, two ended lower, by 1 and 4 meV per formula unit. "], "doubts": ["Some of these results are doubtful; see the notes after them."], "static_permittivity_along_a_b_c": {"r²SCAN+rVV10": [36.2, 36.2, 31.3], "PBEsol": [40.4, 44.1, 22.2], "LDA": [33.3, 35.0, 22.7]}, "mean_static_permittivity": {"r²SCAN+rVV10": 34.6, "PBEsol": 35.6, "LDA": 30.3}, "principal_static_permittivities": {"r²SCAN+rVV10": [19.6, 31.1, 53.1], "PBEsol": [15.3, 22.2, 69.2], "LDA": [15.3, 22.8, 53.0]}, "optical_permittivity_along_a_b_c": {"PBEsol on the r²SCAN+rVV10 structure": [5.22, 5.22, 5.79], "PBEsol": [5.12, 5.03, 5.37], "LDA": [5.28, 5.16, 5.57]}, "along each form's most polarisable axis (b in r²SCAN+rVV10; b in PBEsol and the LDA, by PBEsol's values)": {"static_permittivity's_numerical_range": {"r²SCAN+rVV10": [35.0, 37.9], "PBEsol": [41.9, 46.8], "LDA": [33.9, 36.3]}, "permittivity_between_fields_of_±1_MV_per_cm": {"r²SCAN+rVV10": 36.1, "PBEsol": 43.0, "LDA": 34.7}, "polarisation_gained_in_each_field_uC_per_cm2": {"r²SCAN+rVV10": [3.14, 3.08], "PBEsol": [3.88, 3.56], "LDA": [3.01, 2.96]}, "energy_stored_in_each_field_J_per_cm3": {"r²SCAN+rVV10": [1.57, 1.54], "PBEsol": [1.93, 1.72], "LDA": [1.49, 1.47]}}, "soft_mode_along_a_b_c_per_cm": {"r²SCAN+rVV10": [143, 143, 49], "PBEsol": [73, 74, 267], "LDA": [76, 143, 259]}, "its_share_of_the_ions'_permittivity": {"r²SCAN+rVV10": [0.12, 0.12, 0.2], "PBEsol": [0.18, 0.25, 0.09], "LDA": [0.13, 0.22, 0.1]}, "the_cell's_lowest_and_highest_optical_vibration_per_cm": {"PBEsol": [73, 868]}, "gap_eV": {"r²SCAN+rVV10": 2.81, "PBEsol": 2.43, "LDA": 2.39, "HSE06": 4.02, "dielectric-dependent hybrid": 4.15}, "dielectric-dependent_hybrid's_share_of_exact_exchange": 0.185, "space_group": {"r²SCAN+rVV10": "C2, with a polar distortion", "PBEsol": "P1, with a polar distortion", "LDA": "P1, with a polar distortion"}, "a_b_c_A": {"r²SCAN+rVV10": [4.824, 4.824, 3.311], "PBEsol": [5.026, 5.088, 3.224], "LDA": [4.945, 4.974, 3.217]}, "angles_deg": {"r²SCAN+rVV10": [90.1, 89.9, 82.7], "PBEsol": [81.5, 97.2, 102.2], "LDA": [81.6, 97.1, 100.9]}, "volume_per_formula_unit_A3": {"r²SCAN+rVV10": 38.22, "PBEsol": 39.67, "LDA": 38.23}, "mean_polar_shift_of_Ti_along_a_b_c_A": {"r²SCAN+rVV10": [-0.047, -0.047, 0.0], "PBEsol": [0.059, -0.084, -0.237], "LDA": [0.051, -0.074, -0.23]}, "polarisation_of_the_ions'_shifts_by_formal_charges_uC_per_cm2": {"r²SCAN+rVV10": 17.6, "PBEsol": 31.7, "LDA": 31.3}, "what_explains_them_in_r²SCAN+rVV10": {"by_element": {"Mo": {"mean_bond_A": 1.773, "shortest_bond_A": 1.739, "coordination": 3.9, "largest_shift_A": 0.61, "mean_PBEsol_born_charge_along_a_b_c_e": [4.43, 4.43, 4.37]}, "Ti": {"mean_bond_A": 1.917, "shortest_bond_A": 1.774, "coordination": 5.0, "largest_shift_A": 0.63, "mean_PBEsol_born_charge_along_a_b_c_e": [5.05, 5.05, 6.01]}, "La": {"mean_bond_A": 2.39, "shortest_bond_A": 2.284, "coordination": 6.0, "largest_shift_A": 0.44, "mean_PBEsol_born_charge_along_a_b_c_e": [4.51, 4.51, 5.14]}, "O": {"largest_shift_A": 0.53, "mean_PBEsol_born_charge_along_a_b_c_e": [-2.42, -2.42, -2.79]}}, "framework's_bonds": {"ideal": 48, "lost": 6, "new": 2}, "valence_edge": {"over_the_mean_potential_at_the_oxygen_cores_eV": 122.54, "elements'_shares": {"O": 0.93}}, "conduction_edge": {"over_the_mean_potential_at_the_oxygen_cores_eV": 125.35, "elements'_shares": {"Ti": 0.94}}}, "changes": {"from": "rutile TiO₂, stress-free", "1000 over the mean static permittivity": {"r²SCAN+rVV10": 25.8, "PBEsol": 26.0, "LDA": 28.9, "methods_agree_on_the_sign": "yes"}, "the permittivity between fields of ±1 MV/cm along the most polarisable axis": {"r²SCAN+rVV10": -267.9, "PBEsol": -372.0, "LDA": -237.3, "methods_agree_on_the_sign": "yes"}, "the gap, in eV": {"r²SCAN+rVV10": 0.6, "PBEsol": 0.56, "LDA": 0.55, "HSE06": 0.62, "dielectric-dependent hybrid": 1.15, "methods_agree_on_the_sign": "yes"}}, "r²SCAN+rVV10_structure": {"cell_A": [[5.122, 5.122, 0.0], [4.508, -4.507, 0.008], [-4.82, -0.302, -6.627]], "fractional_positions": {"Mo": "0.2929 0.8750 0.7500", "Ti": "0.1434 0.6048 0.1765; 0.8709 0.3750 0.7500; 0.7169 0.1452 0.3235; 0.9232 0.9999 0.9866; 0.6866 0.7501 0.5134", "La": "0.2754 0.2812 0.4712; 0.5542 0.4688 0.0288", "O": "0.3944 0.1130 0.7226; 0.4218 0.6370 0.7774; 0.0482 0.7409 0.5368; 0.4019 0.6946 0.4362; 0.0858 0.3052 0.1730; 0.1008 0.9047 0.1930; 0.1860 0.4938 0.9639; 0.8375 0.0649 0.7513; 0.8362 0.6851 0.7487; 0.6111 0.2462 0.5180; 0.9721 0.2562 0.5361; 0.6628 0.4448 0.3270; 0.2614 0.0091 0.9632; 0.7157 0.0554 0.0638; 0.6578 0.8453 0.3070; 0.8431 0.5038 0.9820"}}, "notes_on_the_results": {"doubts": ["The rutile cell ends in another form in r²SCAN+rVV10 than in PBEsol and the LDA, so their values are for different structures, in which some distances differ by about 1.0 Å or more, even at one volume.", "The rutile cell is partly rebuilt, since in r²SCAN+rVV10 its framework has 2 bonds that the ideal phase lacks.", "The rutile cell is partly rebuilt, since in PBEsol and the LDA its framework has 4 bonds that the ideal phase lacks.", "The functionals end in different forms of the rutile cell, whose framework's bonds number 44 in r²SCAN+rVV10, 48 in PBEsol and 48 in the LDA.", "The functionals end in different space groups, which adds to their differences.", "In r²SCAN+rVV10, PBEsol and the LDA the cell is polar, so its permittivity may be a frozen ferroelectric's, and far from that at room temperature."]}, "run_times": ["a search with the learned potential PET-MAD, 3 runs (24 atoms): 102 to 135 s each on 16 vCPUs (Intel Xeon).", "a search with the learned potential PET-MAD, 3 runs (24 atoms): 156 to 326 s each on 32 vCPUs (AMD EPYC, Intel Xeon).", "PBEsol relaxation in VASP, 17 runs (24 atoms): 79 to 821 s each on 16 vCPUs (AMD EPYC, Intel Xeon).", "PBEsol forces on displaced atoms in VASP, 24 runs (24 atoms): 878 to 1,957 s each on 16 vCPUs (AMD EPYC, Intel Xeon).", "r²SCAN+rVV10 relaxation in VASP, 11 runs (24 atoms): 469 to 1,730 s each on 16 vCPUs (AMD EPYC, Intel Xeon).", "PBEsol permittivity and Born charges by perturbation theory in VASP, 4 runs (24 atoms): 727 to 2,150 s each on 16 vCPUs (AMD EPYC, Intel Xeon).", "r²SCAN+rVV10 forces on displaced atoms in VASP, 25 runs (24 atoms): 491 to 1,893 s each on 16 vCPUs (AMD EPYC, Intel Xeon).", "LDA relaxation in VASP, 7 runs (24 atoms): 176 to 878 s each on 16 vCPUs (AMD EPYC, Intel Xeon).", "LDA forces on displaced atoms in VASP, 9 runs (24 atoms): 164 to 1,144 s each on 16 vCPUs (AMD EPYC, Intel Xeon).", "r²SCAN+rVV10 relaxation under constant forces in VASP, 2 runs (24 atoms): 1,972 to 2,037 s each on 16 vCPUs (AMD EPYC).", "r²SCAN+rVV10 levels on a fine mesh in VASP (24 atoms): 599 s on 16 vCPUs (AMD EPYC).", "PBEsol relaxation under constant forces in VASP, 2 runs (24 atoms): 450 to 617 s each on 16 vCPUs (AMD EPYC).", "PBEsol levels on a fine mesh in VASP, 5 runs (24 atoms): 230 to 642 s each on 16 vCPUs (AMD EPYC, Intel Xeon).", "LDA permittivity and Born charges by perturbation theory in VASP (24 atoms): 2,062 s on 16 vCPUs (AMD EPYC).", "LDA relaxation under constant forces in VASP, 2 runs (24 atoms): 365 to 403 s each on 16 vCPUs (AMD EPYC, Intel Xeon).", "LDA levels on a fine mesh in VASP (24 atoms): 337 s on 16 vCPUs (AMD EPYC).", "HSE06 single point in VASP, 4 runs (24 atoms): 560 to 863 s each on 32 vCPUs (AMD EPYC, Intel Xeon).", "dielectric-dependent hybrid single point in VASP (24 atoms): 584 s on 32 vCPUs (Intel Xeon).", "a relaxation with the learned potential PET-MAD (24 atoms): 67 s on 8 vCPUs (AMD EPYC)."]}